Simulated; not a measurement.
{"formula": "FeCuSb", "space_group": "P4/nmm", "property": "surface energy and work function", "of": {"face": "(1 0 0)", "termination": "FeCuSb, with FeCuSb at 1.94 Å beneath it as cut"}, "method": {"name": "r²SCAN on a slab", "program": "dft", "known_error": "In our r²SCAN tests on four faces of Fe and Ni, work functions were 0.25 to 1.0 eV too low, and Fe's mean surface energy matched measurement; other magnets' are untested."}, "notes": ["The slab was started in the crystal's magnetic order, and no other was tried at the face.", "The surface stress is rough: in our test on one face of a metal, it went from 0.8 to 1.9 N/m with the mesh and the thickness.", "The moments are sizes, for each element's outermost atoms, however deep those lie. Each is within a sphere whose radius is about 0.4 of its atom's shortest bond, so a change in that bond at the face changes the value by that alone.", "The cut breaks 16.2 Cu–Sb (2.74 Å), 8.1 Fe–Cu (2.62 Å), 8.1 Fe–Fe (2.74 Å) and 8.1 Fe–Sb (2.74 Å) bonds per nm², for the two new faces together.", "The slab is bare and stoichiometric. A learned potential (PET-OMat) chose its cut and starting positions, from which r²SCAN relaxed it. A reconstruction may have been missed, and no other thickness was tried.", "The values leave out spin–orbit coupling.", "The remaining notes are on the crystal's structure and ground state.", "r²SCAN puts the magnetic metals Cr, Fe and Co too low in energy beside many of their compounds, so one that has been made can seem unstable, most of all where that element is among its competing phases.", "In square sheets of Fe in tetrahedra, r²SCAN gives moments that are too large, and often a gap. Real crystals with such sheets are mostly metals, with smaller moments or, as in FeSe and LiFeAs, no magnetic order.", "r²SCAN can give a metal moments that are too large, or that the real one lacks, and can choose the wrong order."], "structure": {"origin_choice": 2, "cell": {"a": 3.874, "c": 6.372}, "sites": [["Fe", "2a", 0.75, 0.25, 0], ["Cu", "2c", 0.25, 0.25, 0.2771], ["Sb", "2c", 0.25, 0.25, 0.6965]], "relaxed_in": "r²SCAN", "starting_structure": "a calculated one from the Materials Cloud three-dimensional crystals database, as copied in the data set Massive Atomic Diversity", "slab": {"atoms": 18, "thickness_A": 11.6, "surface_cell": {"a": 3.87, "b": 6.37, "gamma": 90.0}}}, "values": {"surface_energy_J_per_m2": 1.12, "work_function_eV": 4.45, "tensile_surface_stress_averaged_over_directions_N_per_m": 1.0, "outer_atoms_move_out_from_slab_middle_A": {"Fe": -0.23, "Cu": -0.21, "Sb": 0.18}, "moment_within_spheres_of_topmost_atoms_μB": {"Fe": 2.96}, "their_moment_within_spheres_in_the_crystal_μB": {"Fe": 2.81}}, "ground_state": {"method": "r²SCAN", "program": "dft", "energy_above_hull_meV_per_atom": 45, "magnetic_order": "ferromagnetic"}, "notes_on_the_results": {"notes": ["Another cut of this face gives 0.99 J/m²."]}, "run_times": {"this_property": ["The learned potential PET-OMat, first guess at the structure, which DFT may not use (6 atoms): 9 s on 4 vCPUs (AMD EPYC).", "The learned potential PET-OMat, screening and relaxations of candidate slabs, 3 runs (at most 96 atoms): from 29 s (1 face) to 83 s (12 faces) on 16 vCPUs (Intel Xeon), summing to 2.4 min.", "r²SCAN relaxation in a fixed cell, 5 runs (spin-polarised, cell with vacuum): from 17 s (12 atoms, 100 k-points, 4 steps) to 3.5 min (36 atoms, 30 k-points, 5 steps) on 16 vCPUs (AMD EPYC), summing to 7.1 min.", "r²SCAN single point, 9 runs (spin-polarised): from 16 s (6 atoms, 2,156 k-points) to 5.9 min (36 atoms, 70 k-points, cell with vacuum) on 16 vCPUs, summing to 13 min.", "Together these used 5.9 vCPU-hours.", "These runs were for 5 cuts of its faces together."]}}